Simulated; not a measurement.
{"formula": "Ca5Al2Sn", "space_group": "I4/mcm", "property": "Mössbauer parameters", "of": {"nucleus": "119Sn"}, "method": {"name": "r²SCAN", "program": "dft", "known_error": "In our tests its isomer shifts missed 27 measured ones by 0.12 mm/s on average, and its splittings were typically a quarter off, and too large for tin(II)."}, "notes": ["The parameters are for atoms at rest. Velocities are for the γ ray of 23.87 keV. The splitting has the sign of eQVzz, for the excited level's tabulated quadrupole moment Q of −132 mb (Stone, IAEA, INDC(NDS)-0833, 2021).", "The isomer shift is against CaSnO₃ or SnO₂, from the density at the nucleus by a straight line that is fitted to the measured shifts of 27 sites. How well it ranks similar crystals hasn't been tested.", "Spin–orbit coupling is left out, which can move the gradients at and beside Sn. In our tests it moved some heavy elements' by next to nothing, and Bi's in Bi₂Se₃ by over half."], "values": {"sites": {"Sn": {"isomer_shift_mm_per_s": 1.89, "quadrupole_splitting_mm_per_s": 0.07, "Vzz_1e21_V_per_m2": -0.82, "asymmetry": 0, "Vzz_axis": "along c (towards a neighbouring Ca)"}}}, "structure": {"cell": {"a": 8.193, "c": 14.888}, "sites": [["Ca", "4c", 0, 0, 0], ["Ca", "16l", 0.1789, 0.6789, 0.1407], ["Al", "8h", 0.3892, 0.8892, 0], ["Sn", "4a", 0, 0, 0.25]], "relaxed_in": "r²SCAN", "starting_structure": "a calculated one from the Alexandria database"}, "ground_state": {"method": "r²SCAN", "program": "dft", "energy_above_hull_meV_per_atom": 38, "magnetic_order": "none"}, "notes_on_the_results": {"notes": ["By Löwdin's projections, Sn's valence shell holds 1.49 s and 3.64 p electrons, of which the p orbital along the axis of Vzz holds 1.21 electrons, and the two across it 1.21 each on average. These counts move charge from anions to cations, so they compare only between sites with like neighbours, and to about 0.03 electron. In our tests an imbalance of under 0.2 electron followed the gradient poorly. In a few test crystals an s electron was worth about +3.6 mm/s of shift, and a p electron −0.4."]}, "run_times": {"this_property": ["r²SCAN single point with electric field gradients, 2 runs (16 atoms): 10 s (200 k-points) and 15 s (432 k-points) on 16 vCPUs (AMD EPYC).", "r²SCAN single point (16 atoms, 200 k-points): 21 s on 16 vCPUs (AMD EPYC).", "Together these used 12 vCPU-minutes."]}}